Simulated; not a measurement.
{"formula": "TiBr2", "space_group": "P-3m1", "property": "relaxed structure and ground state", "method": {"name": "AM05", "program": "VASP 6.6.1", "in_general": "The crystal is relaxed with density functional theory in VASP, a plane-wave PAW code, using AM05, a GGA functional, with spin. DFT starts from a learned potential's guess (PET-MAD or PET-OMat) where that lies near the starting structure, and from the starting structure too where the guess goes far. A few collinear magnetic orders are tried wherever a moment survives, and the relaxation keeps the starting symmetry unless such an order lowers it. All this is at 0 K, for perfectly ordered crystals, without zero-point energy, spin–orbit coupling, a Hubbard U or long-range dispersion forces. VASP gives the energies, forces and stresses, and our own optimiser moves the atoms and the cell, with the stress corrected for the finite cutoff."}, "caution": "Some of these results are doubtful; see the notes after them.", "values": {"volume_Å3_per_atom": 35.53, "density_g_per_cm3": 3.24, "formation_energy_eV_per_atom": -1.047, "band_gap_eV": 0.0, "magnetic_order": "none"}, "structure": {"cell": {"a": 3.422, "c": 10.509}, "sites": [["Ti", "1a", 0, 0, 0], ["Br", "2d", "1/3", "2/3", 0.1603]], "relaxed_in": "AM05", "starting_structure": "a calculated one from the Materials Project", "before_relaxation": {"space_group": "P-3m1", "cell": {"a": 3.881, "c": 6.424}, "sites": [["Ti", "1a", 0, 0, 0], ["Br", "2d", "1/3", "2/3", 0.2349]]}}, "notes_on_the_results": {"notes": ["Relaxed TiBr₂: space group P-3m1, 3 atoms in the primitive cell, 35.53 Å³ per atom, 3.24 g/cm³", "Neighbours: Ti has 6 Br at 2.60 Å and 6 Ti at 3.42 Å [TiBr₆ octahedron, angles 82 to 98°]. Br has 3 Ti at 2.60 Å.", "The strongest bonds, judged by their lengths, form layers, and the shortest contact between those is Br–Br at 7.41 Å.", "DFT ends in this structure from the starting structure.", "Formation energy: −1.047 eV per atom, from ω-Ti (space group P6/mmm; AM05 puts this form 16 meV per atom lower than hcp Ti) and solid Br₂ (space group Cmce).", "Magnetism: no moments. Weak ones appear on a coarse mesh of k-points, but not on the finest.", "Band gap (AM05): none, so it is a metal. The density of states at the Fermi level, averaged over about 0.1 eV, is 0.92 per eV per atom."], "on_the_method": {"caveats": ["Its layers, chains or molecules are all but unbound in this functional, so its volume probably depends on where the relaxation stopped."]}}, "run_times": {"this_calculation": ["VASP, AM05 single point, 3 runs (spin-polarised, light settings): from 17 s (3 atoms, 75 k-points) to 16 min (6 atoms, 128 k-points) on 16 vCPUs (AMD EPYC), summing to 17 min.", "The learned potential PET-OMat, finite-difference Hessian to precondition DFT's relaxation, 12 runs (3 atoms): 8 to 13 s each on 4 vCPUs, summing to 2.0 min.", "VASP, AM05 relaxation, 11 runs (3 atoms, spin-polarised): from 12 min (375 k-points, 11 steps) to 1.7 h (1,458 k-points, 5 steps) on 16 vCPUs, summing to 8.7 h.", "VASP, AM05 relaxation, with its SCF unconverged, 2 runs (3 atoms, 225 k-points, spin-polarised): 14 to 15 min each on 16 vCPUs.", "VASP, check of an input that wasn't run, unfinished, 6 runs: 1 to 2 s each on 16 vCPUs, summing to 11 s.", "VASP, AM05 single point, with its SCF unconverged, 10 runs (light settings): from 4.0 min (3 atoms, 144 k-points) to 29 min (6 atoms, 72 k-points, spin-polarised) on 16 vCPUs, summing to 2.3 h.", "VASP, AM05 single point with band energies (3 atoms, 576 k-points, bands at 111 k-points): 2.9 min on 16 vCPUs (Intel Xeon).", "Together these used 189 vCPU-hours."]}}